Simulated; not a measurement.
{"formula": "Ta2VW5", "space_group": "I4/mmm", "property": "plasma frequency and Fermi velocity", "method": {"name": "r²SCAN", "program": "The DFT code and BoltzTraP2 26.3.1", "known_error": "In our tests on 28 metals, its plasma frequencies missed the measured ones by 13% in the median and were mostly too high, most of all in the magnets Fe and FeSn, at 1.7 and 2.6 times the measured."}, "notes": ["BoltzTraP2 interpolated the bands from 405 irreducible k-points. The sums over the Fermi surface are at 300 K, without spin–orbit coupling. The plasma frequency is Drude's, unscreened. All electrons are taken to have one mean free path λ, which isn't calculated. Correlations that make electrons heavier are left out."], "values": {"plasma_frequency_eV": 7.13, "rms_fermi_velocity_1e5_m_per_s": 8.43, "resistivity_times_mean_free_path_1e-16_ohm_m2": 8.54, "lowest_plasma_frequency_eV": 7.11, "highest_plasma_frequency_eV": 7.17, "resistivity_times_mean_free_path_along_best_axis_1e-16_ohm_m2": 8.49, "resistivity_times_mean_free_path_along_worst_axis_1e-16_ohm_m2": 8.56}, "structure": {"cell": {"a": 6.347, "c": 6.355}, "sites": [["Ta", "4c", 0, 0.5, 0], ["V", "2a", 0, 0, 0], ["W", "2b", 0, 0, 0.5], ["W", "8f", 0.25, 0.25, 0.25]], "relaxed_in": "r²SCAN", "starting_structure": "a calculated one from the Alexandria database"}, "ground_state": {"method": "r²SCAN", "program": "dft", "energy_above_hull_meV_per_atom": 49, "magnetic_order": "none"}, "notes_on_the_results": {"notes": ["The plasma frequency is 7.11 eV in the ab plane and 7.17 along c, with a root mean square of 7.13. On their own k-mesh, these sums have 0.44 states per eV and atom at the Fermi level.", "The resistivity times λ is 8.56 × 10⁻¹⁶ Ω m² in the ab plane and 8.49 along c, with a harmonic mean of 8.54."]}, "run_times": {"this_property": ["r²SCAN single point with band energies, 2 runs (8 atoms, 7×7×7 k-mesh): 14 s (bands at 66 k-points) and 20 s (bands at 163 k-points) on 4 vCPUs (AMD EPYC).", "r²SCAN single point with band energies, 3 runs (8 atoms, 7×7×7 k-mesh): from 11 s (bands at 405 k-points) to 14 s (bands at 320 k-points) on 16 vCPUs (AMD EPYC), summing to 38 s.", "BoltzTraP2, band interpolation and Boltzmann transport, 3 runs (8 atoms, 10 bands): from 18 s (66 irreducible k-points) to 29 s (405 irreducible k-points) on 4 vCPUs (AMD EPYC), summing to 70 s.", "Together these used 17 vCPU-minutes."]}}